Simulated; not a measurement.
{"formula": "SrCoWO6", "space_group": "C2", "property": "effective masses", "method": {"name": "r²SCAN+U without spin–orbit coupling or phonons, as the bare bands' conductivity masses, averaged over each edge's carriers at 300 K", "program": "The DFT code and BoltzTraP2 26.3.1"}, "notes": ["A carrier's mass is the harmonic mean over directions.", "The distance to the next band is the least at one k-point, among the states within 0.1 eV of the edge.", "The moments are held in their order, which a real crystal may have lost at 300 K. Another order, even of nearly the same energy, can halve or double a heavy mass.", "Values are capped at 50 mₑ. A heavier mass is only rough, and the interpolation's noise can make it far too light.", "These masses can depend strongly on the U, and with the same U two codes differed by a quarter in one of our tests. Real carriers in such a crystal may hop as small polarons, which are left out.", "The remaining notes are on the crystal's structure and ground state.", "The crystal's structure is within 0.1 Å of space group P312.", "In our tests on oxides, the gap in r²SCAN with a U missed measured ones by 0.5 eV on average, and was about as often too wide as too narrow.", "r²SCAN+U can choose the wrong magnetic order, or give one to a crystal that really has none.", "With a U, an order of the d orbitals can distort a crystal far more than it really does."], "caution": "Some of these results are doubtful; see the notes after them.", "values": {"electron_mass_mₑ": 16, "electron_masses_by_direction_mₑ": {"at 2° from the normal to the bc plane": 9.7, "along b": 14, "at 2° from c": "over 50"}, "electron_density_of_states_mass_mₑ": 14, "effective_density_of_conduction_states_at_300_K_per_cm3": 1.4e+21, "distance_to_the_next_conduction_band_of_its_spin_eV": 0.17, "hole_mass_mₑ": 4.5, "hole_masses_by_direction_mₑ": {"at 3° from c": 4.4, "at 3° from the normal to the bc plane": 4.5, "along b": 4.7}, "hole_density_of_states_mass_mₑ": 3.5, "effective_density_of_valence_states_at_300_K_per_cm3": 1.7e+20, "distance_to_the_next_valence_band_of_its_spin_eV": 0.07}, "structure": {"cell": {"a": 5.07, "b": 8.701, "c": 5.371, "beta": 90.54}, "sites": [["Sr", "2a", 0, 0, 0], ["Co", "2b", 0, 0.6697, 0.5], ["W", "2b", 0, 0.3324, 0.5], ["O", "4c", 0.114, 0.5036, 0.6977], ["O", "4c", 0.1871, 0.8057, 0.6977], ["O", "4c", 0.1957, 0.1925, 0.7009]], "relaxed_in": "r²SCAN+U (U = 2.3 eV on Co and 3 eV on W)", "starting_structure": "a calculated one from the Alexandria database"}, "ground_state": {"method": "r²SCAN+U", "program": "dft", "energy_above_hull_meV_per_atom": 130, "magnetic_order": "antiferromagnetic"}, "notes_on_the_results": {"notes": ["Electrons: 9.71 mₑ at 2° from the normal to the bc plane, 13.6 along b and 120 at 2° from c, with a harmonic mean of 16.3. Their density-of-states mass, with all bands and valleys, is 14.3 mₑ. At the edge's own wavevector, the next band of its spin lies 0.30 eV higher. Among the states within 0.1 eV of the edge, that vertical distance falls to about 0.17 eV.", "The magnetic cell is twice as large as the crystal's primitive cell. That folds the bands, so the next band can be the same one, brought from another wavevector.", "The remaining notes are on the crystal's structure and ground state.", "The crystal's relaxation began in space group P312 with 9 atoms in the primitive cell, and didn't keep that symmetry."], "on_the_method": {"known_error": "We have no test on magnets or on bands as narrow as its electrons' and holes', whose masses depend strongly on the functional and the U, and whose real carriers often hop as small polarons."}}, "run_times": {"this_property": ["r²SCAN+U single point with band energies, 5 runs (18 atoms, 180 k-points, spin-polarised): from 18 s (bands at 1 k-point) to 2.5 min (bands at 320 k-points) on 16 vCPUs, summing to 5.7 min.", "BoltzTraP2, band interpolation and Boltzmann transport (18 atoms, 14 bands, 152 irreducible k-points): 4 s on 4 vCPUs (AMD EPYC).", "Together these used 91 vCPU-minutes."]}}